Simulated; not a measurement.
{"formula": "RbCr3S5", "space_group": "C2/m", "property": "surface energy and band edges", "of": {"face": "(0 0 1)", "terminations": ["S, with Rb at 0.86 Å, Cr at 1.53 Å, S at 2.71 Å, CrS2 at 3.13 Å, Cr at 4.27 Å, CrS2 at 5.40 Å, S at 5.83 Å, Cr at 7.03 Å, Rb at 7.67 Å, S at 7.83 Å, S at 8.54 Å and Cr at 9.36 Å beneath it as cut", "S, with Cr at 1.56 Å, S at 2.37 Å, S at 3.08 Å, Rb at 3.24 Å and Cr at 3.88 Å beneath it as cut"]}, "method": {"name": "r²SCAN on a slab", "program": "dft"}, "notes": ["The cut isn't flat, but goes round some atoms.", "The cut breaks 14.5 Rb–S (3.41 to 3.47 Å) and 8.7 Cr–S (2.42 to 2.48 Å) bonds per nm², for the two new faces together.", "The slab's two sides differ, so its energy and stress are their means, and any pair of numbers is in the order of the terminations.", "The slab is bare and stoichiometric. A learned potential (PET-OMat) chose its cut.", "The remaining notes are on the crystal's structure and ground state.", "r²SCAN can choose the wrong magnetic order, or give one to a crystal that really has none."], "caution": "Some of these results are doubtful; see the notes after them.", "structure": {"cell": {"a": 19.538, "b": 3.533, "c": 12.197, "beta": 123.03}, "sites": [["Rb", "4i", 0.246, 0, 0.3332], ["Cr", "2a", 0, 0, 0], ["Cr", "2c", 0, 0, 0.5], ["Cr", "4i", 0.3363, 0, 0.1112], ["Cr", "4i", 0.486, 0, 0.731], ["S", "4i", 0.0755, 0, 0.8936], ["S", "4i", 0.0912, 0, 0.4175], ["S", "4i", 0.2427, 0, 0.8836], ["S", "4i", 0.4207, 0, 0.8476], ["S", "4i", 0.425, 0, 0.3494]], "relaxed_in": "r²SCAN", "starting_structure": "a calculated one from the Materials Project", "slab": {"atoms": 72, "thickness_A": 40.9, "surface_cell": {"a": 3.53, "b": 9.93, "gamma": 100.3}}}, "values": {"mean_surface_energy_J_per_m2": null, "ionisation_energy_eV": null, "electron_affinity_eV": null}, "ground_state": {"method": "r²SCAN", "program": "dft", "energy_above_hull_meV_per_atom": 0, "magnetic_order": "antiferromagnetic", "kind_of_order_is_decided_in_this_method": false}, "notes_on_the_results": {"notes": ["As cut, the slab has an electric field inside, from a polar cut or from charge that passes between its sides, and it wasn't relaxed. Another termination of this face needn't have one. Such a field tilts a slab's levels, and makes its energy depend on its thickness. So its figures are unreliable, and none is given as a value.", "The remaining notes are on the crystal's structure and ground state.", "The magnetic order is undecided, since the lowest states are too close to rank with confidence.", "In its magnetic order, a distortion shifts atoms by up to 0.03 Å, which is averaged out in the structure that is given.", "Without a U, the gap in r²SCAN of a compound with moments on an open d shell can be several times too narrow."], "on_the_method": {"known_error": "None applies, since it gives no value."}}, "run_times": {"this_property": ["The learned potential PET-OMat, first guess at the structure, which DFT may not use (36 atoms): 9 s on 4 vCPUs (Intel Xeon).", "The learned potential PET-OMat, screening and relaxations of candidate slabs, 4 runs: from 1.8 min (at most 96 atoms, 1 face) to 4.3 min (at most 200 atoms, 7 faces) on 16 vCPUs, summing to 12 min.", "r²SCAN single point, 26 runs (spin-polarised): from 16 s (36 atoms, 18 k-points) to 9.8 min (108 atoms, 48 k-points, cell with vacuum) on 16 vCPUs (AMD EPYC), summing to 81 min.", "r²SCAN single point, 2 runs (spin-polarised): 4.1 min (72 atoms, 192 k-points) and 11 min (144 atoms, 48 k-points, cell with vacuum) on 32 vCPUs.", "r²SCAN single point, 2 runs (spin-polarised): 4.2 min (36 atoms, 336 k-points) and 8.9 min (72 atoms, 48 k-points, cell with vacuum) on 16 vCPUs.", "r²SCAN single point (36 atoms, 80 k-points, spin-polarised): 4 s on one H100 GPU.", "r²SCAN relaxation in a fixed cell, 2 runs (72 atoms, spin-polarised, cell with vacuum): 1.8 min (5 k-points, 5 steps) and 4.8 min (22 k-points, 4 steps) on 16 vCPUs (AMD EPYC).", "r²SCAN relaxation in a fixed cell, 2 runs (spin-polarised, cell with vacuum, 5 steps): 6.3 min (108 atoms, 22 k-points) and 6.9 min (144 atoms, 12 k-points) on 32 vCPUs (AMD EPYC).", "r²SCAN relaxation in a fixed cell, 5 runs (spin-polarised, cell with vacuum): from 76 s (72 atoms, 5 k-points, 4 steps) to 4.8 min (108 atoms, 7 k-points, 5 steps) on 16 vCPUs (AMD EPYC), summing to 14 min.", "HSE06 single point with band energies (36 atoms, 12 k-points, bands at 5 k-points, spin-polarised): 96 s on 32 vCPUs (AMD EPYC).", "r²SCAN single point with band energies, 4 runs (spin-polarised): from 12 s (36 atoms, 12 k-points, bands at 1 k-point) to 14 min (144 atoms, 12 k-points, bands at 17 k-points, cell with vacuum) on 16 vCPUs (AMD EPYC), summing to 31 min.", "HSE06 single point, 4 runs (72 atoms, spin-polarised, cell with vacuum): from 12 min (5 k-points) to 15 min (6 k-points) on 16 vCPUs (AMD EPYC), summing to 54 min.", "Together these used 72 vCPU-hours and 4 s of an H100.", "These runs were for 6 cuts of its faces together."]}}